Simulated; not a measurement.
{"formula": "Cu2CdSiTe2Se2", "space_group": "Fmm2", "property": "point defect", "of": {"defect": "Te vacancy"}, "method": {"name": "DD-RSH-CAM supercell at one k-point, with the atoms held where r²SCAN+rVV10 left them after a search in PBEsol, and corrected for its size", "program": "VASP 6.6.1, with our DFT code for the band gap and the permittivities, and pydefect 0.10.1 for the correction", "known_error": "Seven anion vacancies' levels were 0.2 eV from measured ones on average."}, "notes": ["Charges from +2 to −4 were calculated, in a supercell of 48 atoms whose images lie 11.0 Å apart. There, at one mean-value k-point, away from Γ, VASP relaxed 22 defect structures with PBEsol, and then, with r²SCAN+rVV10, the best at each charge that the defect held. A relaxation stops, often at its first step in the second functional, once it is predicted to gain under 4 meV more in the first or 8 meV in the second, and that gain is counted. One that runs out of steps may have up to 50 meV left. The size correction (after Kumagai and Oba) uses a static permittivity of 11.5 to 12.5 by axis.", "Only the nearest neighbours are listed, so longer bonds may be left out.", "The remaining notes are on the crystal's structure and ground state.", "r²SCAN+rVV10 puts Cu's and Ag's filled d levels too high, so such a compound's gap is typically 0.6 to 1.1 eV too narrow, and can close."], "caution": "Some of these results are doubtful; see the notes after them.", "values": {"host_band_gap_eV": 1.46, "stable_charges": [0], "transition_levels": []}, "structure": {"cell": {"a": 8.347, "b": 8.419, "c": 11.27}, "sites": [["Cu", "8b", 0.25, 0.25, 0], ["Cd", "4a", 0, 0, 0.2271], ["Si", "4a", 0, 0, 0.7296], ["Te", "8c", 0, 0.2308, 0.8715], ["Se", "8d", 0.2215, 0, 0.6047]], "relaxed_in": "r²SCAN+rVV10", "starting_structure": "a calculated one from the Open Quantum Materials Database"}, "ground_state": {"method": "r²SCAN+rVV10", "program": "our DFT code", "energy_above_hull_meV_per_atom": 32, "magnetic_order": "none"}, "notes_on_the_results": {"notes": ["VASP then ran DD-RSH-CAM on five of the defect's structures and on the perfect cell, with the atoms held. Those are the states that were stable in r²SCAN or might become so, and the hybrid hasn't tested any other charge. The valence-band top is the perfect cell's highest level, moved by r²SCAN's step from its k-point to the true top, and the gap of 1.5 eV is DD-RSH-CAM's by our DFT code. These values leave out spin–orbit coupling, which narrows the ground state's gap by 0.09 eV. DD-RSH-CAM's share of exact exchange falls from 100% at short range to 10% at long range, which is the inverse of the crystal's electronic permittivity, and is half way between at 0.4 Å. In our tests DD-RSH-CAM gives Cu₂O its measured gap, but makes those of CuCl, CuBr and CuI 0.5 to 0.8 eV too wide.", "The defect is neutral at every Fermi level, with no level found in the gap. No positive state was found to be stable in the gap (though the crossing (+2/0) lies only 0.04 eV inside the valence band). No negative state was found to be stable in the gap (though the crossing (0/−2) lies only 0.03 eV inside the conduction band).", "Counting from the valence-band top, the study from r²SCAN+rVV10's energies, in HSE06's gap of 1.2 eV, has (0/−2) at 1.04 eV. That puts (0/−2) 0.14 eV below HSE06's conduction-band bottom.", "At a charge of 0, one Cd atom nearby moves 1.0 Å towards the site, and then has 1 Si at 2.75 Å, 2 Se at 2.83 Å and 1 Te at 3.23 Å.", "At a charge of +1, DD-RSH-CAM leaves a force of 0.7 eV/Å, net of any in the perfect cell, on an atom of a localised state that misses being stable by 0.24 eV, so that state might gain up to some tenths of an eV by relaxing."]}, "run_times": {"this_property": ["Our DFT code, r²SCAN DFPT permittivity and Born charges with their ground state (8 atoms, 200 k-points, further k-points of its own for the field's response): 70 s on 16 vCPUs (AMD EPYC).", "Our DFT code, RPA@r²SCAN dielectric matrix at one q-point with its ground state (8 atoms, 4 k-points, 826 empty bands, 150 eV screening cutoff): 30 s on 16 vCPUs (AMD EPYC).", "Our DFT code, DD-RSH-CAM single point (8 atoms, 75 k-points): 50 s on 16 vCPUs (AMD EPYC).", "Our DFT code, DD-RSH-CAM's screened stand-in single point with band energies (8 atoms, 75 k-points, bands at 1 k-point): 92 s on 16 vCPUs (AMD EPYC).", "Our DFT code, r²SCAN single point, 2 runs (8 atoms): 12 s (4×4×4 k-mesh) and 23 s (200 k-points) on 4 vCPUs (AMD EPYC).", "Our DFT code, r²SCAN single point with band energies, 4 runs (8 atoms): from 16 s (5×5×5 k-mesh, bands at 4 k-points) to 46 s (128 k-points, bands at 110 k-points) on 4 vCPUs (AMD EPYC), summing to 99 s.", "Our DFT code, HSE06 single point with band energies (8 atoms, 75 k-points, bands at 1 k-point): 63 s on 16 vCPUs (AMD EPYC).", "Our DFT code, r²SCAN DFPT Γ-point phonons, permittivity and Born charges with their ground state (8 atoms, 200 k-points, further k-points of its own for the field's response): 97 s on 16 vCPUs (AMD EPYC).", "pydefect, finite-size charge corrections, 28 runs: 2 to 3 s each on 4 vCPUs (AMD EPYC), summing to 61 s.", "Its runs, timed or not, include those on the perfect crystal, and the semilocal search for the defect's structures."]}}